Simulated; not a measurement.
{"formula": "Lu3AlO6", "space_group": "R-3", "property": "Seebeck coefficient against doping and temperature", "of": {"carriers": "holes"}, "method": {"name": "Boltzmann equation at a constant relaxation time, on HSE06's bands with spin–orbit coupling, as our own script fitted them to its levels and r²SCAN's", "program": "The DFT code and BoltzTraP2 26.3.1", "known_error": "In our only tests with gaps over 1 eV in r²SCAN, on three oxides and TiCoSb, whose gaps reach 2.2 eV, it fell short of all 14 measured coefficients, typically by a third."}, "notes": ["BoltzTraP2 interpolated the bands from 124 k-points that symmetry leaves distinct, and misses further points near the edges by about 2 meV.", "Each mass is that of one parabolic band with as many holes and the same conductivity or Seebeck coefficient.", "The values without an axis are for grains of all orientations side by side.", "While one sign of carrier conducts, the coefficient depends on how the relaxation time changes with energy, and not on its length. The second set of values has scattering in proportion to the density of states, which in doped crystals missed measurements by more, nearly always falling short, and sometimes had the wrong sign.", "Doping only moves the Fermi level in the static crystal's bands, which is crude at 10²¹ per cm³. Phonon drag and polarons are left out, and whether the crystal can be so doped or so heated isn't calculated.", "The remaining notes are on the crystal's structure and ground state.", "The gap in r²SCAN is typically 20 to 30% too narrow, by our tests."], "caution": "Some of these results are doubtful; see the notes after them.", "values": {"net_doping_per_cm3": [1e+18, 1e+19, 1e+20, 1e+21], "seebeck_coefficient_microvolt_per_K": {"300 K": [689, 490, 293, 106], "600 K": [764, 566, 368, 176], "900 K": [815, 617, 419, 225]}, "seebeck_coefficient_with_scattering_by_density_of_states_microvolt_per_K": {"300 K": [641, 443, 246, 59], "600 K": [718, 520, 322, 130], "900 K": [769, 571, 373, 179]}, "seebeck_coefficient_by_axis_microvolt_per_K": {"a": {"300 K": [689, 491, 294, 106], "600 K": [770, 571, 374, 183], "900 K": [825, 626, 429, 236]}, "c": {"300 K": [688, 489, 292, 107], "600 K": [757, 559, 361, 166], "900 K": [800, 602, 403, 207]}}, "conductivity_over_relaxation_time_1e18_per_ohm_m_s": {"300 K": [0.012, 0.12, 1.2, 9.6], "600 K": [0.0076, 0.076, 0.74, 6.4], "900 K": [0.0053, 0.053, 0.53, 4.8]}, "conductivity_over_relaxation_time_by_axis_1e18_per_ohm_m_s": {"a": {"300 K": [0.011, 0.11, 1.1, 8.4], "600 K": [0.0067, 0.067, 0.66, 5.7], "900 K": [0.0049, 0.049, 0.48, 4.5]}, "c": {"300 K": [0.016, 0.16, 1.5, 12], "600 K": [0.0094, 0.093, 0.92, 7.8], "900 K": [0.0063, 0.063, 0.62, 5.5]}}, "fermi_level_below_the_valence_band_top_eV": {"300 K": [-0.15, -0.09, -0.03, 0.05], "600 K": [-0.37, -0.25, -0.13, 0.01], "900 K": [-0.6, -0.42, -0.24, -0.05]}, "conductivity_mass_in_electron_masses": {"300 K": [2.3, 2.3, 2.3, 2.9], "600 K": [3.7, 3.7, 3.8, 4.4], "900 K": [5.3, 5.3, 5.3, 5.9]}, "seebeck_mass_in_electron_masses": {"300 K": [4.5, 4.5, 4.5, 3.9], "600 K": [4.1, 4.1, 4.1, 3.9], "900 K": [4.0, 4.0, 4.0, 4.0]}, "highest_power_factor_over_relaxation_time_1e10_W_per_m_K2_s": {"300 K": 14, "600 K": 20, "900 K": 24}, "doping_at_that_power_factor_per_cm3": {"300 K": 4e+20, "600 K": 9e+20, "900 K": 1e+21}, "seebeck_coefficient_at_that_power_factor_microvolt_per_K": {"300 K": 181, "600 K": 185, "900 K": 225}, "gap_of_these_bands_eV": 6.12}, "structure": {"cell": {"a": 9.06, "c": 10.428}, "sites": [["Lu", "18f", 0.0418, 0.2679, 0.2034], ["Al", "3a", 0, 0, 0], ["Al", "3b", 0, 0, 0.5], ["O", "18f", 0.0274, 0.1818, 0.8888], ["O", "18f", 0.0272, 0.1975, 0.4028]], "relaxed_in": "r²SCAN", "starting_structure": "a calculated one from the Materials Project"}, "ground_state": {"method": "r²SCAN", "program": "dft", "energy_above_hull_meV_per_atom": 33, "magnetic_order": "none"}, "notes_on_the_results": {"notes": ["The bands are r²SCAN's, corrected by a fit to HSE06's own levels at 48 k-points. Near the edges the fit misses a point that is left out of it by about 14 meV, on average.", "The bands have a gap of 6.12 eV, against a gap of 4.84 eV in r²SCAN with spin–orbit coupling.", "Within 0.3 eV of their top, the valence bands have maxima at the zone-boundary point k = (0.5, 0.5, 0) (3 valleys), at a point near k = (0.88, −0.73, 0.22) (6 valleys, 0.15 eV lower), at Γ (one valley, 0.19 eV lower), at the zone-boundary point k = (0, 1, 0.5) (one valley, 0.22 eV lower) and further off at other points. Here k is in the reciprocal axes of the conventional cell. Near the valence band's top the fit misses one of HSE06's own levels by 50 meV, so a valley there may be only the fit's, and the holes' masses and coefficients may be well off. Valleys with a barrier of under 15 meV between them count as one.", "The highest power factor is sought among the dopings of 10¹⁷ to 10²¹ per cm³ that give the coefficient the carriers' own sign, and leave the Fermi level within 0.5 eV of the gap. At 900 K it is still rising at one of those limits."]}, "run_times": {"this_property": ["r²SCAN+SOC single point with band energies, 6 runs (20 atoms, 54 k-points): from 17 s (bands at 8 k-points) to 42 s (bands at 66 k-points) on 16 vCPUs (AMD EPYC), summing to 2.7 min.", "Gaussian-process model of a hybrid's correction to the bands, 4 runs: 1 to 2 s each on 4 vCPUs (AMD EPYC), summing to 6 s.", "HSE06+SOC single point with band energies, 7 runs (20 atoms, 3×3×3 k-mesh, bands at 6 k-points, light settings): 1.8 to 2.6 min each on 32 vCPUs (AMD EPYC), summing to 15 min.", "BoltzTraP2, band interpolation and Boltzmann transport (20 atoms, 18 bands, 124 irreducible k-points): 7 s on 4 vCPUs (AMD EPYC).", "BoltzTraP2, band interpolation and search for valleys (20 atoms, 18 bands, 124 irreducible k-points): 3 s on 4 vCPUs (AMD EPYC).", "Together these used 8.7 vCPU-hours."]}}